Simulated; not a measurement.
{"formula": "Zn11In", "space_group": "I4_1/amd", "property": "relaxed structure and formation energy", "method": {"name": "r²SCAN", "program": "dft", "known_error": "On alloys and other crystals with few anions or none in our tests, it missed measured formation enthalpies by 0.05 eV per atom and volumes by 1.5% on average. Its competing phases and elements may have used any of our builds. Put on one zero, their energies agreed within 0.13 meV per atom in nine of ten, but about one magnetic run in fifty ended in another state."}, "notes": ["A learned potential took the relaxation's first steps, and DFT finished it. No distortion of lower symmetry was looked for, except any that an order of spins or orbitals brings, so the crystal may be unstable against one.", "The hull is built from a list of measured and predicted phases of these elements, in the same method. Most of those were relaxed by a learned potential and then loosely by DFT, which in a few left the potential's cell as it was.", "The states at the Fermi level are averaged over about 0.1 eV.", "A label such as Zn1 counts that element's sites, in the structure's order.", "The formation energy is relative to hcp Zn and tetragonal In.", "Our list of phases has no other structure of this formula, so none was compared."], "values": {"formation_energy_eV_per_atom": 0.037, "energy_above_hull_meV_per_atom": 38, "cohesive_energy_eV_per_atom": 1.51, "band_gap_eV": 0.0, "states_at_fermi_level_per_eV_per_atom": 0.23, "unenhanced_sommerfeld_coefficient_mJ_per_K2_per_mol_of_atoms": 0.53, "density_g_per_cm3": 7.28, "volume_Å3_per_atom": 15.85, "magnetic_order": "none", "dimensions_of_bonding": 3, "is_polar": false, "nearest_neighbours_Å": {"Zn–Zn": 2.54, "Zn–In": 3.25}, "neighbours": {"Zn1": "12 Zn (4 at 2.80 and 8 at 2.86 Å) and 2 In at 3.31 Å", "Zn2": "10 Zn (4 at 2.54, 4 at 2.62 and 2 at 2.80 Å)", "Zn3": "10 Zn at 2.54 to 2.89 Å and 2 In at 3.25 and 3.45 Å", "In": "18 Zn (8 at 3.25, 2 at 3.31 and 8 at 3.45 Å)"}, "lowest_mixture_of_other_formulas": [{"formula": "Zn", "share_of_atoms": 0.875}, {"formula": "ZnIn2", "space_group": "Fm-3m", "share_of_atoms": 0.125, "formation_energy_eV_per_atom": -0.011, "structure_is_from": "Alexandria"}], "energy_above_that_mixture_meV_per_atom": 38}, "structure": {"origin_choice": 2, "cell": {"a": 10.712, "c": 6.63}, "sites": [["Zn", "4a", 0, 0.75, 0.125], ["Zn", "8c", 0, 0, 0], ["Zn", "32i", 0.1222, 0.0457, 0.6799], ["In", "4b", 0, 0.25, 0.375]], "relaxed_in": "r²SCAN", "before_relaxation": {"source": "a calculated one from the Alexandria database", "space_group": "I4_1/amd", "origin_choice": 2, "cell": {"a": 10.816, "c": 6.853}, "sites": [["Zn", "4a", 0, 0.75, 0.125], ["Zn", "8c", 0, 0, 0], ["Zn", "32i", 0.1216, 0.0456, 0.6787], ["In", "4b", 0, 0.25, 0.375]]}}, "notes_on_the_results": {"notes": ["The relaxed crystal is itself among the listed phases, one from Alexandria.", "No lower state came from starting with parallel spins."]}, "run_times": {"relaxation_and_ground_state": ["The learned potential PET-MAD, first guess at the structure, which DFT may not use (24 atoms): 10 s on 4 vCPUs (Intel Xeon).", "r²SCAN single point, 2 runs (24 atoms): 26 s (96 k-points, light settings) and 48 s (32 k-points, spin-polarised) on 4 vCPUs (Intel Xeon).", "r²SCAN single point, 2 runs (24 atoms, 96 k-points, spin-polarised, light settings): 9 to 11 s each on 16 vCPUs.", "r²SCAN relaxation, 2 runs (24 atoms, 5 steps): 32 s (96 k-points) and 54 s (256 k-points) on 16 vCPUs (Intel Xeon).", "r²SCAN single point with band energies (24 atoms, 160 k-points, bands at 81 k-points): 16 s on 16 vCPUs (AMD EPYC).", "Together these used 38 vCPU-minutes."]}}